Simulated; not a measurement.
{"defect": "a vacancy of O", "passivant": "N", "place": "6.3 Å into the amorphous InGaZnO₄ from interface 2, amorphous InGaZnO₄ over amorphous SiO₂", "stack": "amorphous SiO₂ on amorphous InGaZnO₄", "series": ["the passivants of one O vacancy (at O192, a vacancy of O) in a stack of amorphous SiO₂ on amorphous InGaZnO₄, by the passivant", "N at the O vacancy of amorphous InGaZnO₄ in a stack of amorphous SiO₂ on amorphous InGaZnO₄, by its depth at interface 2, amorphous InGaZnO₄ over amorphous SiO₂"], "model": "The clean cell has 245 atoms and is 11.0 × 11.0 Å in the plane. It repeats 14 Å of amorphous InGaZnO₄ and 12 Å of amorphous SiO₂, with no vacuum. The periodic stack has 14 Å of amorphous InGaZnO₄ and 12 Å of amorphous SiO₂, with two abrupt interfaces and no hydrogen. Both glasses were melted and quenched together, with walls to keep their cations from mixing, on the learned potential NEP89, and then annealed on the learned potential PET-MAD, while a restraint kept the layers from polarising along the normal. This one was chosen from 8 that r²SCAN relaxed, by their energies, gaps, built-in fields and odd coordinations. r²SCAN aged it by keeping whichever of 644 local disturbances lowered it, and relaxed its atoms and its period at a fixed area. The disorder of so small a cell leaves a built-in field of about 0.6 V/nm in the amorphous SiO₂, in r²SCAN. It is one model of many possible local structures.", "method": "Plane-wave PAW DFT in our DFT code, with waves that fade out about a cutoff of 510 eV and end at 561, the one k-point (¼, ¼, ¼) and 0.01 eV of Gaussian smearing. The meta-GGA r²SCAN and the screened hybrid HSE06 each relaxed all the atoms, at a fixed lattice. The learned potential PET-MAD, which knows no charge, relaxed 58 starts of the bare defect and 48 with the passivant, and proposed their forms. Rough neutral single points, and then the relaxed states' orbitals, suggested which charges could be stable with the Fermi level between about -0.2 and 2.9 eV on HSE06's scale below. No charge past ±4 was tried, nor past ±2 in a cell that differs from the clean one only by an O atom or an added H. This case is an exception, as its search went on to +5. r²SCAN relaxed the likeliest forms, and any that were built by rule, with the charge +2, +1 or 0 when bare and +5, +4, +3, +2, +1, 0 or −1 with the passivant. In each charge that the bare defect or the passivated one held, it also relaxed any new form among the lowest two that another learned potential found from those forms and 32 or more distortions. For the bare and the passivated defect that search had two rounds, whose starts and forms are counted together, repeats included. The second had more and other distortions, and handed up to twice as many forms to r²SCAN. In the end, in the model of the images, one Gaussian and its dipole were replaced, unless that gave a lower energy, by three Gaussian charges of either sign, at the defect's centre and 4 Å above and below it, which add up to its own and are fitted to the far atoms' potential. The forms were then ranked again. HSE06 relaxed the lowest of them, and further starts. Each charge's lowest state was then solved again with a free spin and a search for lower electronic states. A charge counts only if it stays at the defect, and its periodic images are removed by this study's own solution of Komsa and Pasquarello's model for layered dielectrics. The single points are only of the charges that HSE06 holds. So small a cell can't show a shallow level. A layer's band edges are calculated apart, in the same functional on a k-mesh, and lined up by the potential at its inner atoms. They are the bulk material's, and lack a thin layer's confinement, though a monolayer's are those of the lone sheet. A crystal's have r²SCAN's shift from spin–orbit coupling, which nothing else has, and a glass's lie in the tails of its bands. No energy has vibrations or temperature.", "known_errors": "Against 10 measured activation energies of H₂'s reaction with dangling bonds and of the H's loss, with zero-point terms, HSE06 was 0.35 eV off on average (16% of their size). That missed our marks, but beat predicting no change between like cases. The others' mean misses were: HISS 0.36 eV (17%), r²SCAN 0.39 eV (18%). At the Si and Ge of a channel, its barriers counted from H₂ in the gas were on average 0.33 eV too low (21%), and its energies to free an H atom 0.48 eV too high (18%). Some of the measured barriers count from H₂ dissolved in the oxide, which could move that first error by 0.1 eV (6%) either way. Those are all in Si, SiGe, SiC or SiO₂, and no other material's, passivant's or step's energy was checked. r²SCAN's anharmonic X–H stretches were on average 2.6% from 12 measured ones, some of them on free surfaces. That failed our check, as it did no better between like cases than predicting no change. Against 10 measured levels of dangling bonds at Si and SiC under SiO₂, HSE06 was 0.58 eV off on average (28% of the gap). That failed our check, as it did no better between like cases than predicting no change. On Si its +1/0 levels were on average 0.31 eV too low (28%), and its 0/−1 levels 0.13 eV too high (12%). On SiC those of a C adatom over a second-layer C, which may not be the measured centre, were 2.01 eV too high (62%). Against 46 measured levels of main-group defects in bulk crystals, placed in the middle of such stacks' channels, HSE06 gave a value for 43, and was 0.13 eV off on average (7% of the gap). That missed our marks, but beat predicting no change between like cases. Against 24 measured levels of transition metals placed likewise, HSE06 was 0.18 eV off on average (13% of the gap). That passed our check. Against 9 measured levels in insulators, which are less surely assigned, HSE06 gave a value for 7, and was 0.54 eV off on average (8% of the insulator's calculated gap), mostly too low. That missed our marks, but beat predicting no change between like cases. Against 36 measured valence offsets at insulators, HSE06 was 0.73 eV off on average (36% of their size), mostly too low. That missed our marks, but beat predicting no change between like cases. HSE06's isotropic hyperfine couplings were a median of 22% from 9 measured ones. That missed our marks, but beat predicting no change between like cases. This stack's HSE06 barrier for holes from amorphous InGaZnO₄ into amorphous SiO₂, as a mean over its interfaces, is 0.81 eV (51%) under one laboratory's measurement. A 4×4 k-mesh moved r²SCAN's formation energies of seven defects by up to 0.03 eV (about 1%) in a stack on Si that is 12 Å wide, and a Si vacancy's by 0.18 eV (about 5%) in one of 11 Å. The search for forms had one round unless the method says two, and it can miss a lower one, above all in a glass. After one round, a harder search put some charge over 0.1 eV lower in r²SCAN in 18 of 70 random defects, by 0.55 eV on average (19% of those formation energies) and up to 1.3. After two, a third round did so in 8 of 50 others, by 0.47 eV on average (23% of those formation energies) and up to 1.0. A state with fewer than two unpaired electrons had our DFT code's light search for lower electronic states, and its standard one lowered none of 180 such states. In 139 defects, VASP's r²SCAN levels on the same structures differed by 0.02 eV on average (0.8% of the first layer's HSE06 gap). In 73 cases drawn at random, a wider search from another seed found a passivated form over 0.1 eV lower in r²SCAN for 21, by up to 3.44 eV (74% of its binding energy). In 69 cases, VASP's r²SCAN binding energy on the same structures differed by 0.03 eV on average (0.5%).", "notes": ["Bare: No vacancy was annealed. An ionic glass can close up around an ionised one, so charge +2 may reach lower forms, which would raise its levels. In two bulk cells of amorphous IGZO, anneals gained 0.5 to 0.9 eV, though much of that may have been the glass's own ageing.", "Bare: A level within about 1 eV of an edge of amorphous InGaZnO₄ may be that of a carrier which the glass traps by itself, beside the defect.", "Bare: At a level outside the gap of amorphous InGaZnO₄, one of the two charges would in time give its carrier to those bands. It stays at the defect here, since this thin cell's gap is wider or its own atoms hold it.", "With the passivant: In HSE06 these atoms have left their sites in the clean stack, by up to 1.9 Å: in charge +5, +4, +3 and +2, Zn58. The energies and levels of such a charge include that rearrangement.", "With the passivant: In charge +3 the atoms ended in different forms in HSE06 and r²SCAN, so part of their difference is one of structure.", "With the passivant: In HSE06 the far atoms' potential fits the model of charge +5, +4 and +3 poorly, so its correction is less sure.", "With the passivant: A level within about 1 eV of an edge of amorphous InGaZnO₄ may be that of a carrier which the glass traps by itself, beside the defect.", "With the passivant: In charge +5 it lies 6.1 Å into the amorphous InGaZnO₄ from interface 1, amorphous InGaZnO₄ under amorphous SiO₂.", "With the passivant: In charge +4 it lies 6.5 Å into the amorphous InGaZnO₄ from interface 1, amorphous InGaZnO₄ under amorphous SiO₂.", "With the passivant: In r²SCAN charge +3 has another spin than in HSE06."], "conventions": "Edges, levels and orbitals count from each functional's own valence edge of amorphous InGaZnO₄, where that layer comes nearest to the bare defect. A built-in field makes that edge vary with depth, which moves any energy that changes the charge. A binding energy is what it takes to remove the passivant, and a reaction energy is negative where passivation gives energy off. An energy at an edge or at mid-gap has the Fermi level there in amorphous InGaZnO₄, and each defect in its lowest held charge. Atoms keep their numbers in the clean stack, added ones follow those, and z runs across the layers. Each near atom is at its periodic image nearest the defect, so a bond may cross the cell's edge. An IAO charge is an atom's charge in our DFT code's intrinsic atomic orbitals.", "band_edges_eV": {"HSE06": {"amorphous InGaZnO₄": {"valence": 0.0, "conduction": 2.62}, "amorphous SiO₂": {"valence": -1.18, "conduction": 6.29}}, "HISS": {"amorphous InGaZnO₄": {"valence": 0.0, "conduction": 3.55}, "amorphous SiO₂": {"valence": -1.35, "conduction": 7.19}}, "TASK": {"amorphous InGaZnO₄": {"valence": 0.0, "conduction": 2.47}, "amorphous SiO₂": {"valence": -1.41, "conduction": 7.09}}, "r²SCAN": {"amorphous InGaZnO₄": {"valence": 0.0, "conduction": 1.51}, "amorphous SiO₂": {"valence": -1.21, "conduction": 5.15}}}, "binding_energy_eV": {"against a free N atom": {"with both in charge +2": {"HSE06": 2.37, "HISS": 2.14, "r²SCAN": 2.33}, "with both in charge 0": {"HSE06": 3.73, "HISS": 3.9, "r²SCAN": 3.9}, "at the valence edge": {"HSE06": 6.69, "HISS": 7.96, "r²SCAN": 3.72}, "at mid-gap": {"HSE06": 3.06, "HISS": 3.04, "r²SCAN": 2.59}, "at the conduction edge": {"HSE06": 3.6, "HISS": 4.52, "r²SCAN": 3.06}}}, "reaction_energy_at_mid-gap_eV": {"exchanging atoms with N₂ molecules": {"HSE06": 1.84, "HISS": 1.65, "r²SCAN": 2.2}, "from NH₃, giving off 3/2 H₂": {"HSE06": 2.95, "HISS": 2.88, "r²SCAN": 3.19}}, "effect on the gap of amorphous InGaZnO₄": {"bare, it has the charge +2 across the gap, as a fixed charge or an ionised donor; with the passivant, it has a deep level in the gap, though the search didn't reach charge +7, which may be lower": ["HSE06", "HISS", "r²SCAN"], "bare, it has a deep level in the gap; with the passivant, it has a deep level in the gap, though the search didn't reach charge +7, which may be lower": ["TASK"]}, "lowest_held_charges_as_the_Fermi_level_rises_through_that_gap": {"bare": {"HSE06": ["+2"], "HISS": ["+2"], "TASK": ["+2", "0"], "r²SCAN": ["+2"]}, "passivated": {"HSE06": ["+5", "+4", "+3", "+2", "−1"], "HISS": ["+5", "+4", "+3", "+2", "−1"], "TASK": ["+5", "+4", "+3", "+2", "0", "−1"], "r²SCAN": ["+5", "+4", "+3", "+2", "0", "−1"]}}, "charge_transition_levels_eV": {"bare": {"+2/0": {"HSE06": 2.95, "HISS": 3.64, "TASK": 2.22, "r²SCAN": 2.02}}, "passivated": {"+5/+4": {"HSE06": 1.01, "HISS": 1.37, "TASK": 0.18, "r²SCAN": 0.07}, "+4/+3": {"HSE06": 1.41, "HISS": 2.06, "TASK": 0.29, "r²SCAN": 0.3}, "+3/+2": {"HSE06": 1.91, "HISS": 2.4, "TASK": 0.88, "r²SCAN": 1.01}, "+2/+1": {"HSE06": 2.21, "HISS": 2.79, "TASK": 1.4, "r²SCAN": 1.26}, "+2/0": {"HSE06": 2.26, "HISS": 2.76, "TASK": 1.23, "r²SCAN": 1.24}, "+1/0, which are never the lowest together in HSE06": {"HSE06": 2.32, "HISS": 2.73, "TASK": 1.05, "r²SCAN": 1.21}, "+1/−1": {"HSE06": 2.21, "HISS": 2.74, "TASK": 1.19, "r²SCAN": 1.27}, "0/−1, which are never the lowest together in HSE06": {"HSE06": 2.11, "HISS": 2.75, "TASK": 1.33, "r²SCAN": 1.32}}}, "agreement_of_the_functionals": {"spread_of_the_binding_energy_at_mid-gap": "0.47 eV, or 15% of HSE06's binding energy", "all_give_the_reaction_with_the_elements_one_sign": true}, "bare_at_mid-gap_in_HSE06": [{"charge": "+2", "net_spin_moment_mu_B": 0, "atoms": [{"atom": "Zn46", "bonds_angstrom": {"O242": 1.867, "O69": 1.91, "O227": 2.126}, "bond_angles_degrees": [91.3, 99.1, 159.2], "iao_charge": 1.52, "iao_charge_in_the_clean_stack": 1.52}, {"atom": "Zn58", "bonds_angstrom": {"O78": 1.938, "O221": 1.976, "O73": 2.074, "O83": 2.18}, "bond_angles_degrees": [97.4, 102.1, 107.5, 111.4, 111.9, 123.7], "iao_charge": 1.51, "iao_charge_in_the_clean_stack": 1.5}, {"atom": "In33", "bonds_angstrom": {"O218": 2.055, "O125": 2.068, "O111": 2.094, "O232": 2.124, "O115": 2.207}, "iao_charge": 1.24, "iao_charge_in_the_clean_stack": 1.21}, {"atom": "In27", "bonds_angstrom": {"O231": 2.17, "O121": 2.176, "O232": 2.178, "O89": 2.18, "O225": 2.22, "O221": 2.227}, "iao_charge": 1.17, "iao_charge_in_the_clean_stack": 1.17}, {"atom": "Ga6", "bonds_angstrom": {"O115": 1.886, "O81": 1.892, "O198": 1.903, "O204": 1.911}, "bond_angles_degrees": [91.7, 93.0, 102.2, 105.0, 109.7, 141.6], "iao_charge": 1.16, "iao_charge_in_the_clean_stack": 1.11}, {"atom": "O201", "bonds_angstrom": {"Ga12": 1.817, "Zn57": 1.941, "Zn51": 1.984}, "bond_angles_degrees": [87.7, 103.3, 104.8], "iao_charge": -1.09, "iao_charge_in_the_clean_stack": -1.05}, {"atom": "Ga9", "bonds_angstrom": {"O188": 1.845, "O79": 1.894, "O203": 1.945, "O231": 2.023, "O121": 2.137}, "iao_charge": 1.08, "iao_charge_in_the_clean_stack": 1.08}, {"atom": "O221", "bonds_angstrom": {"Ga5": 1.888, "Zn58": 1.976, "In27": 2.227}, "bond_angles_degrees": [110.5, 113.4, 134.4], "iao_charge": -0.98, "iao_charge_in_the_clean_stack": -0.92}], "distances_across_the_defect_angstrom": {"Zn46–Zn58": 3.4, "In33–In27": 3.6, "Zn58–In27": 3.88, "Zn46–In33": 4.24, "Zn46–In27": 4.4, "Zn58–In33": 4.84}, "new_bonds_angstrom": {"Ga9–O231": 2.02, "In26–O234": 2.46, "In32–O65": 2.3, "In37–O130": 2.31, "Zn49–O61": 2.07, "Zn49–O202": 2.09, "Zn51–O92": 2.12, "Zn58–O83": 2.18}, "broken_bonds_angstrom": {"Ga6–O201": 2.95, "Ga9–O221": 2.78, "Ga12–O111": 3.34, "In29–O115": 2.63, "In32–O237": 2.9, "In36–O130": 2.61, "Zn49–O100": 3.0, "Zn49–O178": 3.02, "Zn51–O122": 2.99, "Zn54–O61": 2.54}, "largest_move_of_a_host_atom_angstrom": {"within 5 Å": 0.76, "beyond": 0.98}, "included_correction_for_periodic_images_eV": 0.28}], "passivated_in_HSE06": [{"charge": "+5", "net_spin_moment_mu_B": 0, "atoms": [{"atom": "N246", "bonds_angstrom": {"O78": 1.204, "O221": 1.282, "Zn46": 2.203}, "bond_angles_degrees": [112.7, 119.7, 123.8], "iao_charge": 0.27}, {"atom": "Ga6", "bonds_angstrom": {"O198": 1.889, "O81": 1.908, "O115": 1.947, "O204": 1.954, "O213": 2.228}, "iao_charge": 1.16, "iao_charge_in_the_clean_stack": 1.11}, {"atom": "O201", "bonds_angstrom": {"Ga12": 1.81, "Zn57": 1.937, "Zn51": 1.981}, "bond_angles_degrees": [85.7, 105.4, 108.2], "iao_charge": -1.08, "iao_charge_in_the_clean_stack": -1.05}, {"atom": "Ga9", "bonds_angstrom": {"O79": 1.781, "O188": 1.83, "O203": 1.838, "O202": 1.913}, "bond_angles_degrees": [90.0, 92.1, 103.0, 108.5, 120.2, 128.7], "iao_charge": 1.06, "iao_charge_in_the_clean_stack": 1.08}, {"atom": "O121", "bonds_angstrom": {"Ga4": 1.811, "Ga13": 1.887, "In27": 2.168}, "bond_angles_degrees": [101.9, 116.9, 118.2], "iao_charge": -0.77, "iao_charge_in_the_clean_stack": -0.75}, {"atom": "O221", "bonds_angstrom": {"N246": 1.282, "Ga5": 2.068, "Zn58": 2.111}, "bond_angles_degrees": [95.8, 126.7, 137.0], "iao_charge": -0.43, "iao_charge_in_the_clean_stack": -0.92}, {"atom": "Ga12", "bonds_angstrom": {"O122": 1.807, "O201": 1.81, "O140": 1.854, "O115": 1.897}, "bond_angles_degrees": [92.9, 105.2, 111.2, 114.3, 115.3, 115.6], "iao_charge": 1.03, "iao_charge_in_the_clean_stack": 1.01}, {"atom": "O111", "bonds_angstrom": {"Ga10": 1.848, "In33": 2.082, "In31": 2.097}, "bond_angles_degrees": [102.3, 121.9, 125.8], "iao_charge": -0.82, "iao_charge_in_the_clean_stack": -0.79}], "new_bonds_angstrom": {"Ga9–O202": 1.91, "In31–O74": 2.4, "In37–O130": 2.21, "Zn46–O73": 2.1, "Zn46–N246": 2.2, "Zn48–O114": 1.91, "Zn49–O61": 2.24, "Zn51–O92": 2.08, "Zn52–O179": 2.2, "Zn58–O70": 2.01, "Zn58–O188": 1.93, "Zn58–O231": 1.99, "O78–N246": 1.2, "O221–N246": 1.28}, "broken_bonds_angstrom": {"Ga6–O201": 2.86, "Ga9–O121": 2.74, "Ga9–O221": 3.41, "Ga12–O111": 3.44, "Ga17–O114": 3.06, "In24–O114": 3.13, "In25–O203": 2.69, "In27–O221": 3.06, "In29–O119": 2.98, "In30–O202": 3.13, "In31–O78": 3.08, "In36–O130": 2.59, "Zn48–O78": 2.72, "Zn48–O231": 2.41, "Zn50–O78": 3.59, "Zn51–O122": 3.08, "Zn58–O73": 4.3}, "largest_move_of_a_host_atom_angstrom": {"within 5 Å": 1.95, "beyond": 0.86}, "localised_orbitals": [{"eV": 2.32, "spin": "both", "filling": 0.0, "share_on_the_near_atoms": 0.92, "largest_shares": {"N246": 0.43, "O78": 0.25, "O221": 0.15}}], "included_correction_for_periodic_images_eV": 1.94}, {"charge": "+4", "net_spin_moment_mu_B": 1, "atoms": [{"atom": "N246", "bonds_angstrom": {"O78": 1.283, "O221": 1.415, "Zn46": 2.084}, "bond_angles_degrees": [107.1, 115.3, 117.5], "iao_charge": -0.03}, {"atom": "O78", "bonds_angstrom": {"N246": 1.283, "Zn58": 2.065}, "bond_angles_degrees": [96.2], "iao_charge": -0.51, "iao_charge_in_the_clean_stack": -1.18}, {"atom": "Ga6", "bonds_angstrom": {"O198": 1.895, "O81": 1.913, "O115": 1.916, "O204": 1.961}, "bond_angles_degrees": [87.4, 91.8, 96.5, 101.3, 109.6, 148.6], "iao_charge": 1.16, "iao_charge_in_the_clean_stack": 1.11}, {"atom": "O201", "bonds_angstrom": {"Ga12": 1.817, "Zn57": 1.929, "Zn51": 1.988}, "bond_angles_degrees": [87.0, 103.0, 106.1], "iao_charge": -1.08, "iao_charge_in_the_clean_stack": -1.05}, {"atom": "Ga9", "bonds_angstrom": {"O79": 1.785, "O188": 1.832, "O203": 1.846, "O202": 1.987}, "bond_angles_degrees": [84.7, 89.7, 97.3, 105.2, 120.6, 134.2], "iao_charge": 1.06, "iao_charge_in_the_clean_stack": 1.08}, {"atom": "O121", "bonds_angstrom": {"Ga4": 1.839, "Ga13": 1.935, "In27": 2.209}, "bond_angles_degrees": [98.3, 108.5, 114.2], "iao_charge": -0.77, "iao_charge_in_the_clean_stack": -0.75}, {"atom": "O221", "bonds_angstrom": {"N246": 1.415, "Ga5": 1.964, "Zn58": 2.059}, "bond_angles_degrees": [92.3, 128.0, 131.4], "iao_charge": -0.57, "iao_charge_in_the_clean_stack": -0.92}, {"atom": "Ga12", "bonds_angstrom": {"O122": 1.801, "O201": 1.817, "O140": 1.848, "O115": 1.877}, "bond_angles_degrees": [96.4, 101.6, 110.2, 114.3, 114.4, 117.2], "iao_charge": 1.03, "iao_charge_in_the_clean_stack": 1.01}], "new_bonds_angstrom": {"Ga9–O202": 1.99, "In37–O130": 2.24, "Zn46–O73": 2.08, "Zn46–N246": 2.08, "Zn48–O114": 1.95, "Zn49–O61": 2.27, "Zn51–O92": 2.11, "Zn52–O179": 2.27, "Zn58–O70": 2.06, "Zn58–O188": 1.93, "Zn58–O231": 2.1, "O78–N246": 1.28, "O221–N246": 1.41}, "broken_bonds_angstrom": {"Ga6–O201": 2.84, "Ga9–O121": 2.42, "Ga9–O221": 3.3, "Ga12–O111": 3.24, "Ga17–O114": 3.07, "In24–O114": 3.08, "In30–O202": 3.22, "In31–O78": 3.0, "Zn46–O227": 2.41, "Zn48–O78": 2.51, "Zn50–O78": 3.64, "Zn51–O122": 2.85, "Zn58–O73": 4.05}, "largest_move_of_a_host_atom_angstrom": {"within 5 Å": 1.78, "beyond": 0.81}, "hirshfeld_spins": {"N246": 0.49, "O78": 0.29, "O221": 0.1}, "hyperfine_couplings_MHz": [{"atom": "O78", "isotope": "O-17", "isotropic": -28.8, "principal_values": [-135.5, 22.9, 26.3]}, {"atom": "N246", "isotope": "N-14", "isotropic": 36.9, "principal_values": [2.2, 3.6, 104.9]}, {"atom": "O221", "isotope": "O-17", "isotropic": -15.7, "principal_values": [-50.4, 0.4, 2.9]}, {"atom": "Zn46", "isotope": "Zn-67", "isotropic": 20.6, "principal_values": [17.2, 17.5, 27.1]}], "localised_orbitals": [{"eV": 0.19, "spin": "up", "filling": 1.0, "share_on_the_near_atoms": 0.96, "largest_shares": {"N246": 0.42, "O78": 0.29, "O221": 0.14}}, {"eV": 3.44, "spin": "down", "filling": 0.0, "share_on_the_near_atoms": 0.89, "largest_shares": {"N246": 0.4, "O78": 0.23, "O221": 0.09}}], "included_correction_for_periodic_images_eV": 1.08, "near_atoms_angstrom": {"N246": [-0.08, 0.27, 1.08], "O78": [0.55, -0.7, 1.63], "Zn46": [1.03, 1.94, 0.5], "O221": [-1.21, 0.54, 1.89], "In33": [0.59, -1.48, -1.94], "O111": [2.24, -0.97, -0.75], "In27": [-2.48, -0.75, 0.06], "O232": [-1.48, -0.98, -1.9], "O89": [-2.67, 1.31, -0.49], "O125": [0.08, -3.01, -0.7], "O227": [0.44, 2.53, -1.76], "O231": [-1.78, -2.17, 1.44], "O69": [-0.56, 3.04, 1.07], "Zn48": [0.14, -3.14, 1.19], "Zn58": [-0.89, -1.13, 3.04], "O242": [2.89, 1.79, -0.03], "O73": [1.76, 1.88, 2.45], "Ga5": [-1.98, 2.29, 2.33], "O121": [-4.02, 0.05, 1.42], "O115": [1.75, -2.86, -3.21], "Ga13": [-4.27, 1.77, 0.58], "O188": [-2.26, -1.17, 4.41], "O203": [-3.26, 1.46, 3.63], "O140": [3.43, -3.78, -0.73], "Ga9": [-3.76, -0.31, 3.8], "Ga12": [3.42, -3.39, -2.54], "O122": [4.31, -1.89, -2.98], "Ga4": [5.38, -0.86, 1.37], "O79": [-5.25, -1.22, 3.45], "Ga6": [1.56, -4.15, -4.62], "O204": [1.05, -5.45, -3.25], "O81": [-0.26, -3.88, -5.13], "O202": [-4.21, 0.2, 5.67], "O201": [4.19, -4.61, -3.65], "Zn51": [-4.92, -3.98, -3.76], "Zn57": [4.84, 4.97, -2.52], "O198": [2.37, -5.39, -5.8]}}, {"charge": "+3", "net_spin_moment_mu_B": 0, "atoms": [{"atom": "N246", "bonds_angstrom": {"O78": 1.414, "O221": 1.465, "Zn46": 2.066, "In27": 2.316}, "bond_angles_degrees": [87.1, 100.9, 101.5, 104.8, 116.4, 135.6], "iao_charge": -0.25}, {"atom": "Ga6", "bonds_angstrom": {"O198": 1.89, "O81": 1.894, "O115": 1.894, "O204": 1.917}, "bond_angles_degrees": [90.0, 92.9, 101.5, 103.3, 111.5, 142.4], "iao_charge": 1.16, "iao_charge_in_the_clean_stack": 1.11}, {"atom": "O201", "bonds_angstrom": {"Ga12": 1.814, "Zn57": 1.935, "Zn51": 1.987}, "bond_angles_degrees": [87.2, 103.2, 105.9], "iao_charge": -1.09, "iao_charge_in_the_clean_stack": -1.05}, {"atom": "Ga9", "bonds_angstrom": {"O188": 1.88, "O79": 1.896, "O231": 1.97, "O203": 1.978, "O121": 2.009}, "iao_charge": 1.05, "iao_charge_in_the_clean_stack": 1.08}, {"atom": "O221", "bonds_angstrom": {"N246": 1.465, "Ga5": 1.924, "Zn58": 2.075}, "bond_angles_degrees": [93.4, 125.1, 129.6], "iao_charge": -0.59, "iao_charge_in_the_clean_stack": -0.92}, {"atom": "Ga12", "bonds_angstrom": {"O122": 1.796, "O201": 1.814, "O140": 1.844, "O115": 1.883}, "bond_angles_degrees": [98.7, 104.1, 110.6, 111.4, 113.7, 116.8], "iao_charge": 1.03, "iao_charge_in_the_clean_stack": 1.01}, {"atom": "O111", "bonds_angstrom": {"Ga10": 1.851, "In31": 2.088, "In33": 2.093}, "bond_angles_degrees": [108.9, 121.6, 126.4], "iao_charge": -0.82, "iao_charge_in_the_clean_stack": -0.79}, {"atom": "Ga17", "bonds_angstrom": {"O189": 1.786, "O108": 1.82, "O140": 1.821, "O181": 1.902}, "bond_angles_degrees": [88.6, 101.3, 110.1, 110.8, 116.4, 124.4], "iao_charge": 1.08, "iao_charge_in_the_clean_stack": 1.08}], "new_bonds_angstrom": {"Ga9–O231": 1.97, "In26–O202": 2.5, "In27–N246": 2.32, "In37–O130": 2.32, "Zn46–O73": 2.03, "Zn46–N246": 2.07, "Zn48–O114": 2.0, "Zn49–O61": 2.16, "Zn51–O92": 2.12, "Zn58–O70": 2.04, "Zn58–O83": 2.05, "Zn58–O188": 2.06, "O78–N246": 1.41, "O221–N246": 1.47}, "broken_bonds_angstrom": {"Ga6–O201": 2.96, "Ga9–O221": 2.44, "Ga12–O111": 3.3, "Ga17–O114": 3.04, "In24–O114": 2.82, "In27–O221": 2.68, "In30–O202": 2.98, "In31–O78": 3.1, "In36–O130": 2.64, "Zn46–O227": 2.89, "Zn48–O231": 2.98, "Zn49–O178": 2.68, "Zn50–O78": 3.51, "Zn51–O122": 2.92, "Zn58–O73": 3.3}, "largest_move_of_a_host_atom_angstrom": {"within 5 Å": 1.62, "beyond": 0.81}, "localised_orbitals": [{"eV": 0.49, "spin": "both", "filling": 1.0, "share_on_the_near_atoms": 0.94, "largest_shares": {"N246": 0.36, "O78": 0.24, "O221": 0.12, "Zn46": 0.06}}], "included_correction_for_periodic_images_eV": 0.61}, {"charge": "+2", "net_spin_moment_mu_B": 1, "atoms": [{"atom": "N246", "bonds_angstrom": {"O78": 1.348, "Zn46": 1.982, "In33": 2.276}, "bond_angles_degrees": [111.4, 115.4, 123.2], "iao_charge": -0.49}, {"atom": "Ga17", "bonds_angstrom": {"O189": 1.786, "O140": 1.81, "O108": 1.824, "O181": 1.89}, "bond_angles_degrees": [89.8, 98.3, 110.8, 115.5, 115.9, 120.0], "iao_charge": 1.07, "iao_charge_in_the_clean_stack": 1.08}, {"atom": "O114", "bonds_angstrom": {"Zn50": 1.949, "In31": 2.024, "Zn48": 2.17}, "bond_angles_degrees": [89.5, 104.9, 113.9], "iao_charge": -1.06, "iao_charge_in_the_clean_stack": -0.94}, {"atom": "In24", "bonds_angstrom": {"O208": 2.114, "O205": 2.143, "O108": 2.144, "O209": 2.193, "O178": 2.23}, "iao_charge": 1.22, "iao_charge_in_the_clean_stack": 1.21}, {"atom": "In30", "bonds_angstrom": {"O107": 1.969, "O127": 2.008, "O123": 2.097, "O176": 2.171}, "bond_angles_degrees": [97.8, 98.4, 103.4, 112.8, 116.3, 125.2], "iao_charge": 1.31, "iao_charge_in_the_clean_stack": 1.3}, {"atom": "O202", "bonds_angstrom": {"Si157": 1.627, "In25": 2.089}, "bond_angles_degrees": [122.2], "iao_charge": -0.91, "iao_charge_in_the_clean_stack": -0.91}, {"atom": "In31", "bonds_angstrom": {"O114": 2.024, "O111": 2.086, "O234": 2.131, "O140": 2.189, "O237": 2.249}, "iao_charge": 1.2, "iao_charge_in_the_clean_stack": 1.2}, {"atom": "O78", "bonds_angstrom": {"N246": 1.348, "Zn58": 2.125, "Zn48": 2.142}, "bond_angles_degrees": [97.7, 113.7, 115.7], "iao_charge": -0.59, "iao_charge_in_the_clean_stack": -1.18}], "new_bonds_angstrom": {"In33–N246": 2.28, "Zn46–O73": 2.05, "Zn46–N246": 1.98, "Zn48–O114": 2.17, "Zn58–O70": 2.12, "Zn58–O83": 2.22, "Zn58–O188": 2.16, "O78–N246": 1.35}, "broken_bonds_angstrom": {"Ga17–O114": 3.05, "In24–O114": 2.57, "In30–O202": 2.96, "In31–O78": 2.68, "Zn46–O227": 2.77, "Zn50–O78": 3.55, "Zn58–O73": 3.01}, "largest_move_of_a_host_atom_angstrom": {"within 5 Å": 1.36, "beyond": 0.45}, "hirshfeld_spins": {"N246": 0.6, "O78": 0.23}, "hyperfine_couplings_MHz": [{"atom": "O78", "isotope": "O-17", "isotropic": -26.1, "principal_values": [-107.8, 13.0, 16.3]}, {"atom": "N246", "isotope": "N-14", "isotropic": 31.2, "principal_values": [-5.0, -2.1, 100.8]}, {"atom": "In33", "isotope": "In-115", "isotropic": -86.4, "principal_values": [-91.4, -88.0, -79.7]}, {"atom": "Zn46", "isotope": "Zn-67", "isotropic": -25.5, "principal_values": [-27.8, -26.1, -22.6]}], "localised_orbitals": [{"eV": 0.25, "spin": "up", "filling": 1.0, "share_on_the_near_atoms": 0.93, "largest_shares": {"N246": 0.46, "O78": 0.28}}, {"eV": 0.54, "spin": "up", "filling": 1.0, "share_on_the_near_atoms": 0.92, "largest_shares": {"N246": 0.38, "O78": 0.27, "Zn46": 0.08}}, {"eV": 0.84, "spin": "down", "filling": 1.0, "share_on_the_near_atoms": 0.93, "largest_shares": {"N246": 0.39, "O78": 0.25, "Zn46": 0.08}}, {"eV": 3.55, "spin": "down", "filling": 0.0, "share_on_the_near_atoms": 0.85, "largest_shares": {"N246": 0.45, "O78": 0.16}}], "included_correction_for_periodic_images_eV": 0.09}, {"charge": "+1", "net_spin_moment_mu_B": 0, "atoms": [{"atom": "N246", "bonds_angstrom": {"O78": 1.495, "Zn46": 1.965, "In33": 2.171, "In27": 2.228}, "bond_angles_degrees": [95.9, 108.2, 109.3, 109.6, 115.4, 117.8], "iao_charge": -0.77}, {"atom": "Ga17", "bonds_angstrom": {"O189": 1.792, "O140": 1.807, "O108": 1.825, "O181": 1.912}, "bond_angles_degrees": [88.4, 94.9, 112.1, 114.6, 117.0, 121.7], "iao_charge": 1.08, "iao_charge_in_the_clean_stack": 1.08}, {"atom": "O114", "bonds_angstrom": {"Zn50": 1.947, "In31": 2.039, "In24": 2.429}, "bond_angles_degrees": [86.6, 111.7, 130.5], "iao_charge": -1.04, "iao_charge_in_the_clean_stack": -0.94}, {"atom": "Zn46", "bonds_angstrom": {"N246": 1.965, "O242": 2.043, "O69": 2.057, "O73": 2.259}, "bond_angles_degrees": [83.3, 85.9, 97.4, 109.2, 117.1, 133.4], "iao_charge": 1.49, "iao_charge_in_the_clean_stack": 1.52}, {"atom": "O227", "bonds_angstrom": {"Ga15": 1.897, "Zn55": 2.059, "In40": 2.11}, "bond_angles_degrees": [86.0, 125.2, 126.7], "iao_charge": -1.0, "iao_charge_in_the_clean_stack": -1.03}, {"atom": "Zn50", "bonds_angstrom": {"O114": 1.947, "O209": 1.968, "O70": 1.973, "O220": 2.045}, "bond_angles_degrees": [81.9, 97.9, 106.7, 111.8, 125.1, 127.2], "iao_charge": 1.51, "iao_charge_in_the_clean_stack": 1.53}, {"atom": "O78", "bonds_angstrom": {"N246": 1.495, "Zn58": 2.009, "Zn48": 2.073, "In31": 2.458}, "bond_angles_degrees": [80.2, 102.5, 109.0, 110.1, 117.5, 133.3], "iao_charge": -0.74, "iao_charge_in_the_clean_stack": -1.18}], "new_bonds_angstrom": {"In27–N246": 2.23, "In33–N246": 2.17, "Zn46–N246": 1.96, "Zn58–O83": 2.24, "O78–N246": 1.5}, "broken_bonds_angstrom": {"Ga17–O114": 2.95, "Zn46–O227": 2.44, "Zn50–O78": 3.52}, "largest_move_of_a_host_atom_angstrom": {"within 5 Å": 1.24, "beyond": 0.41}, "localised_orbitals": [{"eV": 0.7, "spin": "both", "filling": 1.0, "share_on_the_near_atoms": 0.92, "largest_shares": {"N246": 0.38, "O78": 0.21, "Zn46": 0.09}}, {"eV": 0.94, "spin": "both", "filling": 1.0, "share_on_the_near_atoms": 0.93, "largest_shares": {"N246": 0.47, "O78": 0.19}}], "included_correction_for_periodic_images_eV": 0.0}, {"charge": "0", "net_spin_moment_mu_B": 1, "atoms": [{"atom": "N246", "bonds_angstrom": {"Zn46": 1.97, "Zn58": 2.11, "In33": 2.173, "In27": 2.329}, "bond_angles_degrees": [89.1, 93.2, 94.1, 117.1, 131.0, 135.9], "iao_charge": -1.02}], "new_bonds_angstrom": {"In27–N246": 2.33, "In33–N246": 2.17, "Zn46–N246": 1.97, "Zn58–N246": 2.11}, "largest_move_of_a_host_atom_angstrom": {"within 5 Å": 0.12, "beyond": 0.05}, "hirshfeld_spins": {"N246": 0.75}, "hyperfine_couplings_MHz": [{"atom": "In27", "isotope": "In-115", "isotropic": -117.0, "principal_values": [-125.0, -124.4, -101.7]}, {"atom": "N246", "isotope": "N-14", "isotropic": 24.4, "principal_values": [-13.2, -12.9, 99.5]}, {"atom": "Zn46", "isotope": "Zn-67", "isotropic": -22.4, "principal_values": [-26.5, -23.9, -16.8]}, {"atom": "O78", "isotope": "O-17", "isotropic": -8.1, "principal_values": [-21.1, -1.6, -1.4]}], "localised_orbitals": [{"eV": 0.06, "spin": "down", "filling": 1.0, "share_on_the_near_atoms": 0.79, "largest_shares": {"N246": 0.4, "Zn46": 0.09, "O232": 0.07}}, {"eV": 0.28, "spin": "up", "filling": 1.0, "share_on_the_near_atoms": 0.71, "largest_shares": {"N246": 0.34, "O221": 0.13, "Zn58": 0.05}}, {"eV": 0.57, "spin": "down", "filling": 1.0, "share_on_the_near_atoms": 0.83, "largest_shares": {"N246": 0.44, "O221": 0.12}}, {"eV": 3.05, "spin": "down", "filling": 0.0, "share_on_the_near_atoms": 0.92, "largest_shares": {"N246": 0.61}}], "included_correction_for_periodic_images_eV": 0.0}, {"charge": "−1", "net_spin_moment_mu_B": 0, "atoms": [{"atom": "N246", "bonds_angstrom": {"Zn46": 1.906, "Zn58": 1.975, "In33": 2.089, "In27": 2.136}, "bond_angles_degrees": [92.5, 95.8, 97.5, 114.5, 126.5, 132.7], "iao_charge": -1.4}], "new_bonds_angstrom": {"In27–N246": 2.14, "In33–N246": 2.09, "Zn46–N246": 1.91, "Zn58–N246": 1.97}, "largest_move_of_a_host_atom_angstrom": {"within 5 Å": 0.15, "beyond": 0.09}, "localised_orbitals": [{"eV": 0.63, "spin": "both", "filling": 1.0, "share_on_the_near_atoms": 0.89, "largest_shares": {"N246": 0.44, "Zn46": 0.11, "O232": 0.08}}, {"eV": 1.08, "spin": "both", "filling": 1.0, "share_on_the_near_atoms": 0.85, "largest_shares": {"N246": 0.44, "O221": 0.13}}, {"eV": 1.3, "spin": "both", "filling": 1.0, "share_on_the_near_atoms": 0.93, "largest_shares": {"N246": 0.58}}], "included_correction_for_periodic_images_eV": 0.07}], "higher_forms_with_the_passivant": {"charge +4": {"HSE06": [{"eV_higher": 0.24, "net_spin_moment_mu_B": 1, "new_bonds_angstrom": {"Ga9–O231": 1.95, "In31–O74": 2.29, "In37–O64": 2.4, "In37–O130": 2.26, "Zn46–N246": 2.14, "Zn48–O114": 1.97, "Zn49–O61": 2.14, "Zn49–O202": 2.08, "Zn51–O92": 2.05, "Zn52–O179": 2.09, "Zn58–O70": 1.92, "O78–N246": 1.29, "O111–N246": 1.38}, "broken_bonds_angstrom": {"Ga6–O201": 3.05, "Ga9–O121": 2.43, "Ga12–O111": 3.54, "Ga13–O89": 2.79, "Ga17–O114": 2.62, "In24–O114": 2.57, "In26–O79": 2.74, "In29–O115": 2.71, "In30–O202": 2.68, "In31–O78": 2.5, "In36–O130": 2.81, "In37–O70": 3.45, "Zn48–O78": 2.34, "Zn48–O231": 3.3, "Zn49–O100": 3.06, "Zn49–O178": 3.03, "Zn50–O78": 3.43, "Zn51–O122": 3.13, "Zn52–O64": 2.94}}], "r²SCAN": [{"eV_higher": 0.17, "net_spin_moment_mu_B": 1, "new_bonds_angstrom": {"Ga9–O231": 1.95, "In31–O74": 2.34, "In37–O64": 2.35, "Zn46–N246": 2.15, "Zn48–O114": 1.97, "Zn49–O61": 2.11, "Zn49–O202": 2.12, "Zn51–O92": 2.03, "Zn52–O179": 2.09, "Zn58–O70": 1.93, "Zn58–O83": 2.29, "O78–N246": 1.3, "O111–N246": 1.42}, "broken_bonds_angstrom": {"Ga6–O201": 3.13, "Ga12–O111": 3.53, "Ga13–O74": 3.29, "Ga17–O114": 2.61, "Ga20–O242": 2.64, "In24–O114": 2.55, "In29–O115": 2.92, "In31–O78": 2.52, "In36–O130": 2.67, "In37–O70": 3.29, "Zn48–O231": 3.27, "Zn49–O100": 3.04, "Zn49–O178": 3.02, "Zn50–O78": 3.41, "Zn51–O122": 3.23, "Zn52–O64": 2.92}}, {"eV_higher": 0.59, "net_spin_moment_mu_B": 1, "new_bonds_angstrom": {"Ga9–O202": 2.12, "Zn46–O73": 2.09, "Zn48–O114": 1.97, "Zn51–O92": 2.1, "Zn52–O179": 2.26, "Zn58–O70": 2.04, "Zn58–O188": 1.95, "Zn58–O231": 2.16, "Zn58–N246": 2.27, "O78–N246": 1.16}, "broken_bonds_angstrom": {"Ga6–O201": 2.84, "Ga9–O221": 3.08, "Ga12–O111": 3.02, "Ga17–O114": 3.03, "In24–O114": 2.79, "In30–O202": 3.25, "In31–O78": 3.28, "Zn48–O78": 3.21, "Zn50–O78": 4.64, "Zn51–O122": 2.75, "Zn58–O73": 3.76, "Zn58–O78": 2.99}}, {"eV_higher": 1.15, "net_spin_moment_mu_B": 1, "new_bonds_angstrom": {"Ga9–O231": 2.06, "In26–O234": 2.4, "Zn46–O189": 2.28, "Zn49–O61": 2.0, "Zn49–O202": 2.06, "Zn51–O92": 2.12, "Zn52–O179": 2.24, "Zn54–O108": 2.17, "Zn58–O83": 2.21, "Zn58–O196": 1.98, "O221–N246": 1.17}, "broken_bonds_angstrom": {"Ga5–O221": 3.39, "Ga6–O201": 2.84, "Ga9–O221": 3.66, "Ga12–O111": 3.41, "Ga13–O74": 2.77, "In27–O221": 2.71, "In28–O196": 3.2, "In32–O237": 2.96, "Zn44–O89": 2.84, "Zn49–O100": 3.03, "Zn49–O178": 3.0, "Zn51–O122": 2.86, "Zn54–O61": 3.02, "Zn58–O221": 2.77}}]}, "charge +3": {"HSE06": [{"eV_higher": 0.0, "net_spin_moment_mu_B": 2, "new_bonds_angstrom": {"Zn46–O73": 2.12, "Zn46–N246": 2.14, "Zn48–O114": 1.99, "Zn58–O70": 2.05, "Zn58–O83": 2.14, "Zn58–O188": 2.08, "O78–N246": 1.23}, "broken_bonds_angstrom": {"Ga17–O114": 3.17, "In24–O114": 2.9, "In30–O202": 2.98, "In31–O78": 2.76, "Zn48–O78": 2.44, "Zn50–O78": 3.72, "Zn58–O73": 3.26, "Zn58–O78": 2.39}}], "r²SCAN": [{"eV_higher": 0.17, "net_spin_moment_mu_B": 0, "new_bonds_angstrom": {"Ga9–O231": 1.97, "In27–N246": 2.33, "Zn46–O73": 2.03, "Zn46–N246": 2.06, "Zn48–O114": 2.01, "Zn49–O61": 2.14, "Zn51–O92": 2.11, "Zn58–O70": 2.03, "Zn58–O83": 2.04, "Zn58–O188": 2.08, "O78–N246": 1.43, "O221–N246": 1.51}, "broken_bonds_angstrom": {"Ga6–O201": 2.92, "Ga9–O221": 2.41, "Ga12–O111": 3.33, "Ga13–O74": 3.05, "Ga17–O114": 3.01, "In24–O114": 2.75, "In27–O221": 2.68, "In30–O202": 2.93, "In31–O78": 3.05, "Zn44–O89": 2.68, "Zn46–O227": 2.87, "Zn48–O231": 2.97, "Zn49–O178": 2.69, "Zn50–O78": 3.47, "Zn51–O122": 2.89, "Zn58–O73": 3.24}}, {"eV_higher": 0.59, "net_spin_moment_mu_B": 2, "new_bonds_angstrom": {"Ga9–O231": 2.04, "In26–O234": 2.46, "In33–N246": 2.49, "Zn46–N246": 2.04, "Zn49–O61": 2.01, "Zn49–O202": 2.06, "Zn54–O108": 2.17, "Zn58–O83": 2.2, "Zn58–O196": 1.99, "O221–N246": 1.25}, "broken_bonds_angstrom": {"Ga5–O221": 3.08, "Ga9–O221": 3.22, "Ga20–O242": 2.68, "In28–O196": 3.27, "In36–O130": 2.65, "Zn49–O100": 3.09, "Zn49–O178": 3.0, "Zn54–O61": 3.07, "Zn58–O221": 2.85}}, {"eV_higher": 0.7, "net_spin_moment_mu_B": 2, "new_bonds_angstrom": {"Ga9–O231": 2.06, "In26–O234": 2.42, "In27–N246": 2.53, "Zn46–N246": 2.19, "Zn49–O61": 2.01, "Zn49–O202": 2.08, "Zn54–O108": 2.21, "Zn58–O83": 2.21, "Zn58–O196": 1.99, "O221–N246": 1.25}, "broken_bonds_angstrom": {"Ga5–O221": 2.44, "Ga9–O221": 2.9, "Ga12–O111": 2.81, "Ga13–O74": 2.68, "Ga20–O242": 2.7, "In27–O221": 2.92, "In28–O196": 3.38, "In36–O130": 2.64, "Zn49–O100": 3.09, "Zn49–O178": 2.98, "Zn54–O61": 3.04, "Zn58–O221": 2.34}}, {"eV_higher": 1.17, "net_spin_moment_mu_B": 0, "new_bonds_angstrom": {"Ga9–O231": 2.03, "In26–O234": 2.44, "In33–N246": 2.35, "Zn46–N246": 1.99, "Zn49–O61": 2.01, "Zn49–O202": 2.07, "Zn54–O108": 2.19, "Zn58–O83": 2.18, "Zn58–O196": 1.98, "O221–N246": 1.23}, "broken_bonds_angstrom": {"Ga5–O221": 3.16, "Ga9–O221": 3.37, "Ga12–O111": 2.65, "Ga20–O242": 2.6, "In28–O196": 3.28, "In36–O130": 2.65, "Zn49–O100": 3.02, "Zn49–O178": 3.0, "Zn54–O61": 3.04, "Zn58–O221": 3.09}}, {"eV_higher": 1.2, "net_spin_moment_mu_B": 0, "new_bonds_angstrom": {"Ga9–O231": 2.03, "In26–O234": 2.4, "In27–N246": 2.35, "Zn46–N246": 2.11, "Zn49–O61": 2.02, "Zn49–O202": 2.07, "Zn52–O179": 2.3, "Zn54–O108": 2.15, "Zn58–O83": 2.21, "Zn58–O196": 1.98, "O221–N246": 1.23}, "broken_bonds_angstrom": {"Ga5–O221": 2.81, "Ga9–O221": 2.82, "Ga12–O111": 2.94, "Ga13–O74": 2.79, "Ga20–O242": 2.72, "In27–O221": 2.89, "In28–O196": 3.4, "Zn44–O89": 2.72, "Zn49–O100": 3.1, "Zn49–O178": 2.98, "Zn54–O61": 3.11}}, {"eV_higher": 2.49, "net_spin_moment_mu_B": 0, "new_bonds_angstrom": {"In27–N246": 2.26, "In33–O211": 2.21, "Zn44–O225": 2.09, "Zn46–O73": 1.97, "Zn46–N246": 2.01, "Zn47–O106": 2.19, "Zn51–O213": 2.06, "Zn58–O70": 2.14, "Zn58–O188": 2.14, "O232–N246": 1.22}, "broken_bonds_angstrom": {"Ga13–O74": 2.78, "Ga17–O114": 2.84, "Ga20–O242": 2.63, "In27–O232": 3.05, "In30–O202": 3.0, "In31–O237": 2.86, "In33–O111": 3.22, "Zn44–O232": 3.3, "Zn45–O225": 4.02, "Zn46–O227": 2.99, "Zn47–O232": 5.03, "Zn50–O78": 3.31, "Zn51–O106": 2.98, "Zn58–O73": 3.14}}]}, "charge +2": {"HSE06": [{"eV_higher": 0.09, "net_spin_moment_mu_B": 1, "new_bonds_angstrom": {"In33–N246": 2.25, "Zn46–N246": 1.99, "Zn48–O114": 2.11, "Zn58–O70": 2.3, "Zn58–O83": 2.14, "O78–N246": 1.34}, "broken_bonds_angstrom": {"Ga17–O114": 3.03, "In24–O114": 2.64, "In31–O78": 2.69, "Zn50–O78": 3.6}}], "r²SCAN": [{"eV_higher": 0.05, "net_spin_moment_mu_B": 1, "new_bonds_angstrom": {"In33–N246": 2.25, "Zn46–N246": 1.99, "Zn48–O114": 2.13, "Zn58–O70": 2.27, "Zn58–O83": 2.14, "O78–N246": 1.36}, "broken_bonds_angstrom": {"Ga17–O114": 3.0, "In24–O114": 2.55, "In31–O78": 2.63, "Zn50–O78": 3.55}}, {"eV_higher": 0.12, "net_spin_moment_mu_B": 1, "new_bonds_angstrom": {"Ga9–O231": 2.03, "In26–O234": 2.49, "In27–N246": 2.26, "Zn46–N246": 2.04, "Zn49–O61": 2.03, "Zn49–O202": 2.1, "Zn58–O83": 2.03, "O221–N246": 1.4}, "broken_bonds_angstrom": {"Ga9–O221": 2.7, "Ga12–O111": 2.8, "Ga13–O74": 2.63, "Ga20–O242": 2.74, "In27–O221": 2.78, "Zn49–O100": 3.12, "Zn49–O178": 2.96, "Zn54–O61": 2.98}}, {"eV_higher": 0.22, "net_spin_moment_mu_B": 1, "new_bonds_angstrom": {"Ga9–O231": 2.03, "In26–O234": 2.39, "In27–N246": 2.25, "Zn46–N246": 2.04, "Zn49–O61": 2.02, "Zn49–O202": 2.14, "Zn58–O83": 2.21, "Zn58–O196": 2.03, "O221–N246": 1.39}, "broken_bonds_angstrom": {"Ga9–O221": 2.69, "Ga12–O111": 2.78, "Ga13–O74": 2.63, "Ga20–O242": 2.62, "In27–O221": 2.83, "In28–O196": 3.53, "In36–O130": 2.62, "Zn49–O100": 3.01, "Zn49–O178": 2.99, "Zn54–O61": 2.9}}, {"eV_higher": 0.59, "net_spin_moment_mu_B": 1, "new_bonds_angstrom": {"Ga9–O231": 2.05, "In26–O234": 2.49, "In33–N246": 2.28, "Zn46–O73": 2.18, "Zn46–N246": 1.97, "Zn49–O61": 2.09, "Zn49–O202": 2.11, "Zn58–O83": 2.09, "O89–N246": 1.4}, "broken_bonds_angstrom": {"Ga13–O74": 2.66, "Ga13–O89": 3.57, "Ga20–O242": 2.76, "In26–O79": 2.67, "In27–O221": 2.75, "Zn46–O227": 2.76, "Zn49–O100": 3.03, "Zn49–O178": 2.84, "Zn54–O61": 2.59}}, {"eV_higher": 1.32, "net_spin_moment_mu_B": 1, "new_bonds_angstrom": {"Ga9–O231": 2.02, "In26–O202": 2.42, "In27–N246": 2.34, "Zn46–O73": 2.02, "Zn46–O78": 2.01, "Zn48–O114": 2.05, "Zn48–N246": 1.99, "Zn49–O61": 2.19, "Zn51–O92": 2.13, "Zn58–O70": 2.04, "Zn58–O83": 2.13, "O78–N246": 1.35}, "broken_bonds_angstrom": {"Ga6–O201": 2.86, "Ga12–O111": 3.1, "Ga13–O74": 3.04, "Ga17–O114": 2.97, "In24–O114": 2.63, "In30–O202": 2.91, "In31–O78": 3.12, "Zn46–O227": 2.97, "Zn48–O78": 2.9, "Zn48–O231": 3.12, "Zn49–O178": 2.52, "Zn50–O78": 3.86, "Zn51–O122": 2.75, "Zn58–O73": 3.1}}, {"eV_higher": 1.82, "net_spin_moment_mu_B": 1, "new_bonds_angstrom": {"In27–N246": 2.16, "Zn44–O225": 2.22, "Zn46–O73": 2.19, "Zn46–N246": 2.0, "Zn47–O106": 2.18, "Zn51–O213": 2.06, "Zn58–O83": 2.15, "O232–N246": 1.38}, "broken_bonds_angstrom": {"Ga6–O201": 2.38, "Ga12–O111": 2.7, "Ga13–O74": 2.64, "In27–O232": 2.67, "Zn45–O225": 3.89, "Zn47–O232": 4.4, "Zn51–O106": 3.08}}]}, "charge +1": {"r²SCAN": [{"eV_higher": 0.29, "net_spin_moment_mu_B": 0, "new_bonds_angstrom": {"Ga9–O231": 2.0, "In26–O234": 2.49, "In27–N246": 2.19, "Zn46–N246": 2.0, "Zn48–N246": 2.13, "Zn49–O61": 2.04, "Zn49–O202": 2.1, "Zn58–O83": 2.03, "O221–N246": 1.54}, "broken_bonds_angstrom": {"Ga9–O221": 2.53, "Ga12–O111": 2.69, "Ga13–O74": 2.75, "Ga20–O242": 2.81, "In27–O221": 2.79, "In36–O130": 2.62, "Zn44–O89": 2.71, "Zn48–O214": 2.73, "Zn49–O100": 3.15, "Zn49–O178": 2.95, "Zn50–O220": 2.97, "Zn54–O61": 2.83}}, {"eV_higher": 0.33, "net_spin_moment_mu_B": 0, "new_bonds_angstrom": {"Ga9–O231": 2.06, "In27–N246": 2.22, "Zn46–N246": 2.0, "Zn49–O61": 2.04, "Zn49–O202": 2.11, "Zn54–O108": 2.27, "Zn58–N246": 2.03, "O221–N246": 1.59}, "broken_bonds_angstrom": {"Ga9–O221": 2.52, "Ga12–O111": 2.66, "Ga13–O74": 2.59, "Ga20–O242": 2.81, "Zn49–O100": 3.13, "Zn49–O178": 2.89, "Zn54–O61": 2.96}}, {"eV_higher": 0.59, "net_spin_moment_mu_B": 2, "new_bonds_angstrom": {"Ga9–O231": 2.18, "In27–N246": 2.34, "In33–N246": 2.35, "Zn46–N246": 1.96, "Zn49–O61": 2.21, "Zn58–O83": 2.15}, "broken_bonds_angstrom": {"Ga12–O111": 2.52, "Zn49–O178": 2.46}}, {"eV_higher": 1.6, "net_spin_moment_mu_B": 0, "new_bonds_angstrom": {"In27–N246": 2.3, "In33–N246": 2.19, "Zn46–N246": 1.98, "Zn58–N246": 2.04}, "broken_bonds_angstrom": {"Zn50–O78": 2.43}}, {"eV_higher": 1.69, "net_spin_moment_mu_B": 0, "new_bonds_angstrom": {"Ga9–O231": 2.22, "Ga15–O232": 2.21, "In27–N246": 2.12, "In33–N246": 2.13, "Zn46–N246": 2.0, "Zn58–O83": 2.18, "O232–N246": 1.56}, "broken_bonds_angstrom": {"Ga13–O74": 2.62, "In27–O232": 2.8, "Zn44–O89": 2.89, "Zn45–O225": 3.32, "Zn47–O232": 3.75, "Zn50–O78": 2.69}}]}, "charge −1": {"r²SCAN": [{"eV_higher": 0.45, "net_spin_moment_mu_B": 0, "new_bonds_angstrom": {"In27–N246": 2.15, "In33–N246": 2.18, "Zn44–N246": 2.12, "Zn46–N246": 1.92, "Zn49–O61": 2.16, "Zn49–O224": 2.16, "Zn54–O108": 2.16, "Zn58–O83": 2.17}, "broken_bonds_angstrom": {"Ga4–O79": 2.67, "Ga20–O242": 2.95, "In27–O232": 3.72, "In31–O237": 3.07, "Zn44–O89": 3.06, "Zn46–O69": 2.68, "Zn49–O100": 2.69, "Zn54–O61": 3.11}}]}}, "run_times": ["r²SCAN relaxation in our DFT code, 81 runs (244 to 245 atoms): 101 to 3,769 s each on 16 vCPUs (AMD EPYC, AMD EPYC 9755, Intel Xeon, Intel Xeon 6975P-C).", "search of the defect's forms with the learned potential PET-MAD, 4 runs (244 to 245 atoms): 147 to 347 s each on 16 vCPUs (AMD EPYC, Intel Xeon).", "r²SCAN single point with a search for lower states in our DFT code, 14 runs (244 to 245 atoms): 119 to 1,669 s each on 16 vCPUs (AMD EPYC, AMD EPYC 9755, Intel Xeon, Intel Xeon Platinum 8488C).", "r²SCAN rough single points on the proposed forms in our DFT code, 8 runs (244 to 245 atoms): 58 to 521 s each on 16 vCPUs (AMD EPYC, Intel Xeon).", "relaxations with a learned potential, and not DFT, 17 runs (244 to 245 atoms): 7 to 19 s each on one shared H100.", "HSE06 relaxation in our DFT code (245 atoms): 22 s on one H200.", "HSE06 single point with a search for lower states in our DFT code, 3 runs (244 to 245 atoms): 33 to 39 s each on one H200.", "HSE06 relaxation in our DFT code, 6 runs (244 to 245 atoms): 340 to 1,431 s each on 16 vCPUs (AMD EPYC).", "HSE06 relaxation in our DFT code, 9 runs (245 atoms): 17 to 38 s each on one H100.", "HSE06 single point with a search for lower states in our DFT code (245 atoms): 621 s on 32 vCPUs (AMD EPYC).", "HSE06 single point with a search for lower states in our DFT code, 6 runs (245 atoms): 36 to 52 s each on one H100.", "HISS single point with a search for lower states in our DFT code, 3 runs (244 to 245 atoms): 52 to 64 s each on one H200.", "TASK single point with a search for lower states in our DFT code, 4 runs (244 to 245 atoms): 119 to 165 s each on 16 vCPUs (AMD EPYC).", "HISS single point with a search for lower states in our DFT code (245 atoms): 756 s on 32 vCPUs (AMD EPYC).", "HISS single point with a search for lower states in our DFT code, 6 runs (245 atoms): 51 to 72 s each on one H100.", "TASK single point with a search for lower states in our DFT code, 6 runs (245 atoms): 13 to 16 s each on one H100."]}